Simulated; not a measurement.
{"formula": "Pb2InNpBr8", "space_group": "P2/m", "property": "magnetic ground state among collinear orders", "method": {"name": "r²SCAN+rVV10", "program": "dft", "known_error": "On compounds of Ce, Yb and the actinides in our tests, it told rightly whether a magnet has a net moment or is an antiferromagnet in 29 of 41, and gave moments to 30 of 43 that have no magnetic order."}, "notes": ["The moments are spins alone, and a site's is that within a sphere whose radius is about 0.4 of its atom's shortest bond.", "A partly filled 5f shell has several states in r²SCAN, and a calculation can end in one that is up to 0.1 eV per atom above the lowest, with another gap and another ranking of the magnetic orders.", "The moments on neptunium are the spins alone, without the orbital moment, which opposes the spin and is usually as large or larger. The real moments on neptunium, and their order, may be quite different, or they may vanish.", "r²SCAN puts the filled 5f levels of neptunium too high and the empty ones too low, so the real gap may be much wider than r²SCAN's, as it was by 1.5 to 2 eV in our tests of three dioxides."], "caution": "Some of these results are doubtful; see the notes after them.", "structure": {"cell": {"a": 6.889, "b": 9.096, "c": 7.032, "beta": 90.67}, "sites": [["Pb", "2i", 0, 0.2458, 0], ["In", "1g", 0.5, 0, 0.5], ["Np", "1h", 0.5, 0.5, 0.5], ["Br", "2m", 0.2445, 0, 0.873], ["Br", "2n", 0.2651, 0.5, 0.8427], ["Br", "4o", 0.2426, 0.2738, 0.3595]], "relaxed_in": "r²SCAN+rVV10", "starting_structure": "a calculated one from the Alexandria database"}, "values": {"magnetic_order": "ferromagnetic", "kind_of_order_is_decided_in_this_method": false, "net_moment_μB_per_formula_unit": 4.0, "magnetisation_T": 0.11, "site_moments_μB": {"Np": 3.75}, "list_of_orders": [{"order": "spins opposed in none of the Np–Np pairs at 6.89 Å, none at 7.03 Å and all at 9.10 Å", "energy_meV_per_magnetic_atom": -0.1}, {"order": "spins opposed in all of the Np–Np pairs at 6.89 Å, all at 7.03 Å and all at 9.10 Å", "energy_meV_per_magnetic_atom": 0.0}, {"order": "parallel spins", "energy_meV_per_magnetic_atom": 0}, {"order": "spins opposed in all of the Np–Np pairs at 6.89 Å, all at 7.03 Å and none at 9.10 Å", "energy_meV_per_magnetic_atom": 0.0}]}, "ground_state": {"method": "r²SCAN+rVV10", "program": "dft", "energy_above_hull_meV_per_atom": null}, "notes_on_the_results": {"notes": ["By their coarse meshes of k-points, the list's energies can be several meV off.", "The lowest orders that were compared lie within 1 meV per magnetic atom of each other, so in this method the crystal would order only below about 10 K, if at all, unless other pairs of spins couple more strongly.", "The magnetic order is undecided, since the lowest states are too close to rank with confidence. One of them has opposed spins and no net moment, and the values are for another.", "This is the lowest state found from eight collinear starts. The list's distances and energies, per Np, are from rougher runs with fewer k-points, on the structure relaxed from parallel spins. With the full k-points, and relaxed only where that promised a gain, the best other state lies within 0.1 meV per Np of it. The list leaves out further states.", "The f electrons can settle in several states here, and a plain start needn't reach the lowest. So after a first relaxation and search of the magnetic orders, the DFT code searched for it, on coarse settings and with no symmetry imposed. The r²SCAN+rVV10 structure and order were then found again, starting from that search's orbitals. A lower state may still exist, as in a larger cell. The starts and orders that this record tells of are the second search's. Each search of the orbitals was also tried with a negligible U, of 10⁻⁶ eV, which can change where it ends. The crystal isn't compared with competing phases, since their orbitals weren't searched in that way. The ground state wasn't run with spin–orbit coupling."]}}